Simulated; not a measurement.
{"formula": "Bi", "space_group": "R-3m", "property": "relaxed structure and ground state", "method": {"name": "PBE0", "program": "dft", "in_general": "The crystal is relaxed with density functional theory in a plane-wave PAW code, using PBE0, a hybrid functional with a quarter of exact exchange, with spin. DFT starts from a learned potential's guess (PET-MAD or PET-OMat) where that lies near the starting structure, and from the starting structure too where the guess goes far. A few collinear magnetic orders are tried wherever a moment survives, and the relaxation keeps the starting symmetry unless such an order lowers it. All this is at 0 K, for perfectly ordered crystals, without zero-point energy, spin–orbit coupling, a Hubbard U or long-range dispersion forces. Here r²SCAN relaxes each crystal first and searches its magnetic orders. PBE0 then relaxes it again on a coarser k-mesh, and its energy is corrected to the usual mesh by the change that r²SCAN shows between the two. In HSE06, where we tested it, that leaves an error of about 2 meV per atom in an insulator, and up to 20 in a metal. Where both functionals give a crystal no moments and a gap of over 0.15 eV, and r²SCAN shows that the coarser mesh displaces its structure, that is corrected in the same way."}, "caution": "Some of these results are doubtful; see the notes after them.", "values": {"volume_Å3_per_atom": 36.24, "density_g_per_cm3": 9.57, "formation_energy_eV_per_atom": 0.0, "magnetic_order": "none"}, "structure": {"cell": {"a": 4.504, "c": 12.381}, "sites": [["Bi", "6c", 0, 0, 0.2312]], "relaxed_in": "PBE0", "starting_structure": "a measured one from the Crystallography Open Database", "before_relaxation": {"space_group": "R-3m", "cell": {"a": 4.546, "c": 11.862}, "sites": [["Bi", "6c", 0, 0, 0.2339]]}}, "measured": ["Measured at 298 K: a = 4.546 Å and c = 11.862 Å (Schiferl and Barrett, Journal of Applied Crystallography, 1969; COD 9009658). The relaxed volume is 2.5% larger. In the measured cell, the relaxed fractional coordinates put every atom within 0.04 Å of its measured place."], "notes_on_the_results": {"notes": ["Relaxed Bi: space group R-3m, 2 atoms in the primitive cell, 36.24 Å³ per atom, 9.57 g/cm³", "Neighbours: Bi has 6 Bi (3 at 3.05 and 3 at 3.63 Å) [octahedron, uneven bonds, angles 77 to 95°].", "The strongest bonds, judged by their lengths, form layers, and the shortest contact between those is Bi–Bi at 3.63 Å.", "Formation energy: 0.000 eV per atom, from rhombohedral Bi (space group R-3m).", "Magnetism: no moments.", "r²SCAN had relaxed the crystal to 36.80 Å³ per atom.", "Band gap (PBE0): not settled. The run ends with no gap, but an unscreened hybrid keeps a slight overlap of bands that its start had, so a gap of a few tenths of an eV isn't ruled out."]}, "run_times": {"this_calculation": ["r²SCAN single point, 3 runs (2 atoms): from 4 s (5×5×5 k-mesh, spin-polarised) to 12 s (15×15×15 k-mesh) on 4 vCPUs (AMD EPYC), summing to 22 s.", "r²SCAN relaxation (2 atoms, 11×11×11 k-mesh, 6 steps): 10 s on 4 vCPUs (AMD EPYC).", "r²SCAN relaxation (2 atoms, 15×15×15 k-mesh, 6 steps): 12 s on 16 vCPUs (Intel Xeon).", "PBE0 relaxation (2 atoms, 9×9×9 k-mesh, 6 steps): 66 s on 16 vCPUs (Intel Xeon).", "r²SCAN single point with band energies, 4 runs (2 atoms, 9×9×9 k-mesh): from 6 s (bands at 80 k-points) to 12 s (bands at 1,077 k-points) on 4 vCPUs, summing to 35 s.", "PBE0 single point (2 atoms, 6×6×6 k-mesh): 6 s on 16 vCPUs (AMD EPYC).", "PBE0 single point with band energies (2 atoms, 6×6×6 k-mesh, bands at 11 k-points): 10 s on 16 vCPUs (AMD EPYC).", "Together these used 30 vCPU-minutes."]}}